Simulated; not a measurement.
{"formula": "Tl2PbThS4", "space_group": "P2/m", "property": "electric field gradients and quadrupole couplings", "method": {"name": "r²SCAN+rVV10", "program": "dft", "known_error": "In our tests on 74 crystals, 83 quadrupole couplings of various elements lay typically 10% from the measured ones, and within 25% four times in five, though small ones can be far off."}, "notes": ["The gradients are for atoms at rest. Vzz is the tensor's principal value of largest size. A coupling is the size of eQVzz/h, for the isotope's tabulated quadrupole moment Q (Stone, IAEA, INDC(NDS)-0833, 2021). A site's number counts its element's sites in the structure's order.", "Spin–orbit coupling is left out, which can move the gradients at and beside Tl, Pb and Th. In our tests it moved some heavy elements' by next to nothing, and Bi's in Bi₂Se₃ by over half.", "The remaining notes are on the crystal's structure and ground state.", "Without spin–orbit coupling, the gap in r²SCAN+rVV10 of a compound of Pb, Bi or Po can be far wider than the real one, as it is in PbTe and Bi₂Te₃.", "With spin–orbit coupling a gap in r²SCAN+rVV10 is usually too narrow, so it needn't be nearer the real one than the gap without."], "caution": "Some of these results are doubtful; see the notes after them.", "values": {"sites": {"Tl1": {"Vzz_1e21_V_per_m2": -4.76, "asymmetry": 0.82}, "Tl2": {"Vzz_1e21_V_per_m2": -6.51, "asymmetry": 0.6}, "Pb": {"Vzz_1e21_V_per_m2": 7.12, "asymmetry": 0.22}, "Th": {"Vzz_1e21_V_per_m2": 17.9, "asymmetry": 0.58, "isotope": "229Th", "quadrupole_coupling_size_MHz": 1346, "highest_NQR_line_MHz": 382}, "S1": {"Vzz_1e21_V_per_m2": -3.69, "asymmetry": 0.14, "Vzz_axis": "towards a neighbouring Th", "isotope": "33S", "quadrupole_coupling_size_MHz": 6.2, "highest_NQR_line_MHz": 3.11}, "S2": {"Vzz_1e21_V_per_m2": 2.18, "asymmetry": 0.52, "Vzz_axis": "along its bonds to Pb and Tl", "isotope": "33S", "quadrupole_coupling_size_MHz": 3.65, "highest_NQR_line_MHz": 1.91}}}, "structure": {"cell": {"a": 7.293, "b": 4.206, "c": 7.727, "beta": 107.97}, "sites": [["Tl", "1a", 0, 0, 0], ["Tl", "1e", 0.5, 0.5, 0], ["Pb", "1f", 0, 0.5, 0.5], ["Th", "1g", 0.5, 0, 0.5], ["S", "2m", 0.2576, 0, 0.7117], ["S", "2n", 0.2795, 0.5, 0.2926]], "relaxed_in": "r²SCAN+rVV10", "starting_structure": "a calculated one from the Alexandria database"}, "ground_state": {"method": "r²SCAN+rVV10", "program": "dft", "energy_above_hull_meV_per_atom": 24, "magnetic_order": "none"}, "notes_on_the_results": {"notes": ["By Löwdin's projections, S1's p orbital along the axis of Vzz holds 1.58 electrons, and the two across it 1.53 each on average; S2's p orbital along the axis of Vzz holds 1.53 electrons, and the two across it 1.56 each on average. These counts move charge from anions to cations, so they compare only between sites with like neighbours, and to about 0.03 electron. In our tests an imbalance of under 0.2 electron followed the gradient poorly.", "We haven't compared a gradient at Tl1, Tl2, Pb and Th with measurement, so the known error doesn't cover it.", "Where the asymmetry is near 1, Vzz's sign and axis say little."]}, "run_times": {"this_property": ["r²SCAN+rVV10 single point with electric field gradients (8 atoms, 168 k-points): 12 s on 4 vCPUs (AMD EPYC).", "r²SCAN+rVV10 single point (8 atoms, 168 k-points): 15 s on 4 vCPUs (AMD EPYC).", "Together these used 1.8 vCPU-minutes."]}}